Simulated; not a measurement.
{"formula": "V4CoIr4", "space_group": "I4/mmm", "property": "plasma frequency and Fermi velocity", "method": {"name": "r²SCAN", "program": "The DFT code and BoltzTraP2 26.3.1", "known_error": "In our tests on 28 metals, its plasma frequencies missed the measured ones by 13% in the median and were mostly too high, most of all in the magnets Fe and FeSn, at 1.7 and 2.6 times the measured."}, "notes": ["BoltzTraP2 interpolated the bands from 430 irreducible k-points. The sums over the Fermi surface are at 300 K, without spin–orbit coupling. The plasma frequency is Drude's, unscreened. All electrons are taken to have one mean free path λ, which isn't calculated. Correlations that make electrons heavier are left out.", "The remaining notes are on the crystal's structure and ground state.", "r²SCAN puts the magnetic metals Cr, Fe and Co too low in energy beside many of their compounds, so one that has been made can seem unstable, most of all where that element is among its competing phases."], "values": {"plasma_frequency_eV": 3.73, "rms_fermi_velocity_1e5_m_per_s": 3.1, "resistivity_times_mean_free_path_1e-16_ohm_m2": 12.3, "lowest_plasma_frequency_eV": 3.08, "highest_plasma_frequency_eV": 4.77, "resistivity_times_mean_free_path_along_best_axis_1e-16_ohm_m2": 7.75, "resistivity_times_mean_free_path_along_worst_axis_1e-16_ohm_m2": 17.3}, "structure": {"cell": {"a": 8.1, "c": 3.663}, "sites": [["V", "8i", 0.3196, 0, 0], ["Co", "2a", 0, 0, 0], ["Ir", "8h", 0.3363, 0.3363, 0]], "relaxed_in": "r²SCAN", "starting_structure": "a calculated one from the Alexandria database"}, "ground_state": {"method": "r²SCAN", "program": "dft", "energy_above_hull_meV_per_atom": 122, "magnetic_order": "none"}, "notes_on_the_results": {"notes": ["The plasma frequency is 3.08 eV in the ab plane and 4.77 along c, with a root mean square of 3.73. On their own k-mesh, these sums have 0.74 states per eV and atom at the Fermi level.", "The resistivity times λ is 17.3 × 10⁻¹⁶ Ω m² in the ab plane and 7.75 along c, with a harmonic mean of 12.3."]}, "run_times": {"this_property": ["r²SCAN single point with band energies (9 atoms, 375 k-points, bands at 78 k-points): 29 s on 4 vCPUs (Intel Xeon).", "r²SCAN single point with band energies, 4 runs (9 atoms, 375 k-points): from 5 s (bands at 210 k-points) to 24 s (bands at 320 k-points) on 16 vCPUs, summing to 50 s.", "BoltzTraP2, band interpolation and Boltzmann transport, 3 runs (9 atoms): from 4 s (9 bands, 78 irreducible k-points) to 7 s (9 bands, 430 irreducible k-points) on 4 vCPUs (AMD EPYC), summing to 15 s.", "Together these used 16 vCPU-minutes."]}}